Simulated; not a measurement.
{"what": "One Ar atom of 35 eV hits bare Cu(111), after adding 9.1 Cl per nm², along the normal, as an ion from a plasma would", "aimed_at": "a point 0.1 Å from the middle of the widest gap between the top atoms", "series": "Other records change one of the energy, the projectile, the angle, the aim and the surface.", "method": "Born–Oppenheimer dynamics on r²SCAN forces from plane-wave PAW DFT in VASP, at a cutoff of 400 eV, with the PAW files Cu, Cl_h and Ar_GW, the Γ point, Gaussian smearing of 0.2 eV and no dipole correction. Our script moved the atoms by velocity Verlet, with a varying time step. The slab was relaxed in r²SCAN, to forces of 0.04 eV/Å, and starts at rest, with no thermal or zero-point motion. The Ar arrives as a neutral atom with 35 eV far from the surface, and stands for an ion that has been neutralised on its way in. The atoms at the slab's back are on weak springs, with friction and a mass of at least 16 daltons, so that they take up the shock as a deep solid would. Atoms over 5.6 Å to the side of the first contact have a weaker friction, which takes up what would have spread sideways, unless the projectile has touched them or they're off their sites. Spin-polarised states are tried as atoms come loose, but only for H and for those with two or more unpaired electrons when free, and not always for fast ones, which can be taken out from 1 Å beyond a bond's length. If a trial's state is lower, and the atom or group that gains the moment is loose, that gets the difference back as motion, having been pulled back by too high a state. Otherwise the difference is lost. Whatever comes clear of the slab is taken out of the cell, and its energy is corrected for the rest of its way by calculating it and the slab apart. The run ends 60 fs after the last atom had 1 eV or was on its way out, or at a limit of time or steps. It goes on for up to 510 fs after the hardest collision while a halogen, or a projectile heavier than He, is driven in and most of the energy is potential, since it may then rebound. This one first stopped at 170 fs, and was continued in case a displaced atom had been slow only at its turning point. If a bond has changed, an atom other than H is over 2 Å from its place, or the slab has gained or lost an atom, it's then relaxed with its back held, which is a sudden quench.", "surface": "The slab was cut from the bulk crystal, with 5 atomic layers. The lowest 2 are held at the bulk's places. The modified layer is the lowest of 12,209 structures that a search on learned potentials tried, of which r²SCAN+rVV10 in our DFT code relaxed and ranked the best. It needn't be the form that a plasma leaves. For this impact it was repeated sideways, to 3 times the area. The cell is Cu₁₈₀Cl₁₈, over 198 Å², and 10.1 Å thick. Here only 36 atoms count as its back, and the rest are free. Before the impact, as judged by distance, 18 of the cell's 18 Cl atoms are already bonded to the host.", "known_errors": "This is one trajectory, and no yield or mean. The first collision changes smoothly with the aim and the energy, but what leaves and what damage stays can change wholly with a shift of a few tenths of an Å, as a real surface's vibrations would bring. The surface is undamaged, where one under a plasma is soon disordered. The electrons stay in their ground state, so an ion's neutralisation energy and any heating of the electrons are left out. Along the part of its path that lies no more than 1 Å outside the slab, Lindhard and Scharff's formula puts the projectile's loss to them at 2.7 eV (8% of its energy), which is only a rough guide for so slow an atom. The usual cells' sizes and frictions were tested with the learned potential NEP89 and a ZBL repulsion, on 780 impacts of Ar at 25 to 75 eV on 13 surfaces, against cells of about 800 to 1,500 atoms, which for the amorphous ones were wider but no deeper. The projectile's fate was the same in 97%, and the energy that it kept differed by a mean 0.4% of the impact's. Where either cell lost an atom off its top, both lost as many in about 70%. The counts of broken bonds differed by 28% of their mean. This sort of impact hasn't been checked against measurements.", "doubts": ["Some of these results are doubtful; see the notes after them."], "depths": "Depths count down from the host's top, which is the highest atom of its own elements in the slab at rest, outside any loose molecule, and are negative above that. Bonds are judged by distance.", "first_atoms_near_the_line_of_flight_in_r²SCAN": [{"atom": "Cu", "depth_Å": 0.5, "off_the_line_by_Å": 0.09, "bonded_to": "9 Cu", "its_shortest_bond_Å": 2.45, "Bader_charge_e": 0.06}, {"atom": "Cu", "depth_Å": 2.46, "off_the_line_by_Å": 1.39, "bonded_to": "12 Cu", "its_shortest_bond_Å": 2.45, "Bader_charge_e": 0.02}, {"atom": "Cu", "depth_Å": 2.46, "off_the_line_by_Å": 1.5, "bonded_to": "12 Cu", "its_shortest_bond_Å": 2.45, "Bader_charge_e": 0.02}, {"atom": "Cu", "depth_Å": 2.46, "off_the_line_by_Å": 1.55, "bonded_to": "12 Cu", "its_shortest_bond_Å": 2.45, "Bader_charge_e": 0.02}], "the_trajectory_in_r²SCAN": {"fs": 537, "steps": 155, "the_projectile's_greatest_depth_Å": -0.65, "its_closest_approaches_Å": {"Cl": 3.01, "Cu": 1.3}, "what_came_clear": [{"what": "Ar", "through": "the top", "clear_after_fs": 113, "kinetic_energy_far_away_eV": 4.13, "degrees_from_the_normal": 2, "turned_by_degrees": 178, "cost_of_the_rest_of_its_way_when_taken_out_eV": 0.03}], "greatest_kinetic_energy_of_one_of_the_slab's_atoms_eV": {"Cu": {"in_the_trajectory": 26.94, "from_a_head-on_collision_of_two_free_atoms": 33.18}, "Cl": {"in_the_trajectory": 0.31, "from_a_head-on_collision_of_two_free_atoms": 34.88}}, "where_the_energy_is_at_the_end_eV": {"the_motion_of_all_that_left": 4.13, "the_motion_of_all_that_stayed": 4.87, "potential_energy": 6.78, "taken_up_by_friction": 19.88, "lost_by_the_total's_error": -0.67}, "some_steps": {"columns": ["fs", "the projectile's depth, Å", "its kinetic energy, eV", "its nearest atom, Å", "the slab's kinetic energy, eV", "the potential energy, eV"], "rows": [[1.0, -3.49, 35.06, "Cl 3.73", 0.0, -0.06], [6.0, -2.84, 35.02, "Cu 3.34", 0.0, -0.03], [11.0, -2.19, 34.82, "Cu 2.69", 0.0, 0.17], [16.0, -1.54, 33.79, "Cu 2.04", 0.0, 1.18], [21.4, -0.9, 20.9, "Cu 1.43", 0.86, 13.12], [23.9, -0.71, 5.6, "Cu 1.30", 6.8, 22.89], [38.1, -1.01, 3.31, "Cu 2.70", 19.39, 12.52], [54.5, -1.68, 3.77, "Cl 3.01", 23.21, 8.23], [69.4, -2.32, 3.97, "Cl 3.08", 15.32, 16.15], [84.1, -2.97, 4.13, "Cl 3.33", 16.53, 14.75], [98.6, -3.62, 4.17, "Cl 3.67", 13.64, 17.41], [113.1, -4.27, 4.16, "Cl 4.08", 10.91, 19.29], [157.1, null, null, null, 10.13, 14.12], [518.8, null, null, null, 5.44, 6.49]]}}, "the_hardest_collision": {"about": "The step with the greatest force on the projectile, before anything had left. Its potential energy counts from the slab at rest and the projectile far away, and is a single point in each method on r²SCAN's structures. ", "fs": 23.9, "depth_Å": -0.71, "nearest_atom": "Cu", "distance_Å": 1.3, "r²SCAN_force_eV_per_Å": 98.2, "the_projectile's_kinetic_energy_eV": 5.6, "potential_energy_eV": {"r²SCAN": 22.89, "r²SCAN+rVV10": 22.64, "PBEsol": 22.2, "RPBE": 24.05}, "the_methods'_spread": "1.85 eV, which is 5% of the impact's energy"}, "afterwards": {"about": "The slab was relaxed in r²SCAN to forces of 0.07 eV/Å, which can leave a few tenths of an eV of strain. The lasting energy is that of this slab, and of each atom or group that was taken out, relaxed and at rest, over the untouched slab's and the free projectile's. The other methods' are single points on r²SCAN's structures. One k-point couples the damage to its periodic images, so each method's value includes +0.03 eV, by which a shifted 2×2 mesh changes r²SCAN's on the same structures.", "lasting_energy_eV (negative is downhill)": {"r²SCAN": 1.79, "r²SCAN+rVV10": 2.0, "PBEsol": 2.06, "RPBE": 1.06}, "methods_on_its_sign": "they agree", "starting_places_with_no_like_atom_within_1_Å": "3 Cu and 1 Cl", "the_furthest_moves_of_over_1_Å": ["Cu from -0.84 -3.84 -2.35 to -0.25 -4.78 -0.80", "Cu from -0.10 -5.06 -0.09 to 0.14 -4.84 1.65", "Cu from -0.83 -1.30 -2.46 to -1.28 -2.82 -1.90", "Cu from -3.03 -2.58 -2.32 to -3.58 -2.60 -1.38", "Cl from 0.54 -3.25 1.54 to 0.46 -2.84 2.49"]}, "starting_structure": {"about": "36 atoms at and beneath the first contact, relaxed in r²SCAN. All places are in Cartesian Å, with x and y from the aim, and z from the host's top. The line of flight crosses x = y = 0 at z = 0.00.", "cell": [[13.081, 7.553, 0.0], [-13.081, 7.553, 0.0], [0.0, 0.0, 24.1]], "atoms": ["Cl 3.01 -1.08 1.57", "Cl -0.74 3.19 1.57", "Cl -2.56 -2.19 1.56", "Cl 2.38 2.14 1.54", "Cl 0.54 -3.25 1.54", "Cl -3.21 1.03 1.54", "Cu 4.26 -2.54 0.00", "Cu 4.26 2.49 -0.08", "Cu 2.09 -3.79 -0.22", "Cu -4.44 -0.04 -0.23", "Cu 4.27 -0.03 -0.23", "Cu 2.08 3.74 -0.23", "Cu -2.28 3.76 -0.23", "Cu -2.29 -3.81 -0.23", "Cu 2.04 -1.28 -0.41", "Cu -0.08 2.44 -0.41", "Cu -2.24 -1.26 -0.42", "Cu 2.05 1.19 -0.42", "Cu -0.11 -2.51 -0.43", "Cu -2.22 1.22 -0.42", "Cu -0.09 -0.03 -0.50", "Cu 3.59 -1.29 -2.32", "Cu -0.84 3.78 -2.32", "Cu -3.03 -2.58 -2.32", "Cu 3.58 1.23 -2.35", "Cu -3.02 2.52 -2.34", "Cu -0.84 -3.84 -2.35", "Cu -3.00 -0.03 -2.41", "Cu 1.36 2.48 -2.41", "Cu 1.37 -2.54 -2.41", "Cu 1.39 -0.03 -2.46", "Cu -0.83 1.25 -2.46", "Cu -0.83 -1.30 -2.46", "Cu 0.64 1.23 -4.48", "Cu 0.63 -1.28 -4.48", "Cu -1.54 -0.02 -4.49"]}, "notes_on_the_results": {"doubts": ["The cell's close-packed rows meet their own images within 22 Å, so chains of collisions along them can meet, and throw off or displace atoms that a wide surface would keep."]}, "run_times": ["r²SCAN relaxation in VASP (198 atoms): 5,677 s on 32 vCPUs (Intel Xeon).", "single points of a free atom or molecule in VASP, in several spin states (r²SCAN) (1 atoms): 32 s on 16 vCPUs (AMD EPYC).", "a leg of a r²SCAN trajectory in VASP, 5 runs (199 atoms): 2,415 to 12,499 s each on 32 vCPUs (AMD EPYC, Intel Xeon).", "r²SCAN relaxation in VASP, after an impact, 2 runs (198 atoms): 5,713 to 8,401 s each on 32 vCPUs (AMD EPYC, Intel Xeon).", "single points in VASP (r²SCAN, r²SCAN+rVV10, PBEsol, RPBE), 3 runs (198 to 199 atoms): 2,318 to 3,278 s each on 32 vCPUs (AMD EPYC, Intel Xeon).", "single points of a free atom or molecule in VASP, in several spin states (r²SCAN, r²SCAN+rVV10, PBEsol, RPBE) (1 atoms): 54 s on 16 vCPUs (AMD EPYC).", "single point in VASP (r²SCAN), 2 runs (198 atoms): 4,642 to 5,199 s each on 32 vCPUs (AMD EPYC, Intel Xeon).", "r²SCAN single point in VASP, with Bader's charges by critic2 (198 atoms): 3,346 s on 32 vCPUs (AMD EPYC)."]}